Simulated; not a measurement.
{"material": "Y(0001) on Ti₂N(111) (anti-rutile structure)", "family": "metal films on conducting carbides and nitrides", "design": {"metal": "Y(0001)", "substrate": "Ti2N(111)"}, "interface": "Y(0001) on Ti₂N(111) (anti-rutile structure)", "metal_structure": "hcp", "model": "A clean film on a clean face, at 0 K. It is strained to a common cell with at least six of its atoms to a layer, and never to a smaller one or a multiple of that, even where the two lattices match, so it usually meets the face at many different sites. The work of adhesion is the work to part them, or twice the metal's surface energy if that is less. The contact angle follows from it by the Young–Dupré equation.", "method": "r²SCAN+rVV10 with PAW at 450 eV, in the DFT code. The learned potential PET-MAD searched for the face's reconstruction and the film's placing, and DFT relaxed the lowest that it found, with the ceramic's lower half held and the film's outer layers rigid. There is no dipole correction. Each material's crystal and surface energy, and an insulator's band edges, were calculated once beforehand, and aren't among this design's timed runs.", "check_against_measurements": {"summary": "The work of adhesion was compared with published wetting, mostly read at second hand (Samsonov 1980, Xiao 1996, Nicholas 1998, Frage 2002, and others). Nearly all is of liquid drops, whose works were divided by 0.78, the median ratio of the liquids' measured tensions to the calculated surface energies. Only six pairs on these crystals were scored, too few for a verdict. Changes between Ag, Cu, Co and Ni on TiN were 0.89 J/m² off, against 1.68 for predicting none. The one change of substrate was 2.7 J/m² off, against a single doubtful angle for Co on ZrN, so the least change is supported only for a change of metal. On TiN and TiC, Ag, Cu, Co and Sn came out 0.5 to 1.2 J/m² too high. Pairs that reacted in the laboratory or were disputed were left out, though some are allowed here, such as Co on TiC. The angle was not scored, and the height is unchecked. Those six are all on the rock salt structure. Two that were found later, Cu on Mo₂C and Ag on Ti₂SnC, were missed by 0.1 and 0.2 J/m². The second was calculated to wet fully, so its value is just twice silver's surface energy. The other structures are unchecked, as are films of Sb, Bi and compounds.", "properties": {"work of adhesion": {"bar": "missed, with an error in a change of 1.30 J/m² where at most 0.45 was allowed, on 4 independent changes where 8 were needed", "least_change_taken_as_resolved": "1.5 J/m²"}}}, "work_of_adhesion_J_per_m2": 2.35, "work_to_part_J_per_m2": 2.35, "work_to_part_before_sides_relax_J_per_m2": 2.52, "work_to_part_by_PET_MAD_J_per_m2": 2.06, "given_back_as_sides_relax_J_per_m2": {"film": 0.06, "ceramic": 0.11}, "contact_angle_degrees": 19, "metal_surface_energy_J_per_m2": 1.21, "ceramic_surface_energy_mean_of_both_faces_J_per_m2": 2.54, "first_layer_above_highest_ceramic_atom_angstrom": 2.32, "first_layer_to_nearest_ceramic_atom": {"Y–Ti": {"least_angstrom": 2.83, "mean_angstrom": 3.01, "film_atoms": 11, "film_atoms_near_the_least": 10, "near_means_within_angstrom": 0.35}, "Y–N": {"least_angstrom": 2.47, "mean_angstrom": 3.03, "film_atoms": 11, "film_atoms_near_the_least": 5, "near_means_within_angstrom": 0.35}}, "in_the_top_angstrom_of_a_cell_of_the_bare_face": "2 N and 4 Ti", "area_angstrom2": 128.4, "film_principal_strains": [0.0611, -0.0552], "angle_as_laid_between_film_shortest_in_plane_bond_and_face_shortest_repeat_degrees": 8.1, "k_mesh": [3, 2, 1], "crystals": ["Ti₂N is indexed in P42/mnm, with a = 4.925 Å, c = 3.019 Å, as DFT relaxed it. It started from the Crystallography Open Database's entry 1100031, which PET-MAD relaxed first."], "structure_relaxed_by_PET_MAD": {"cell_angstrom": [[7.354, 5.557, 0.0], [-8.398, 11.114, 0.0], [0.0, 0.0, 29.337]], "elements": ["Ti", "Ti", "Ti", "Ti", "Ti", "Ti", "Ti", "Ti", "Ti", "Ti", "Ti", "Ti", "N", "N", "N", "N", "Ti", "Ti", "Ti", "Ti", "N", "N", "N", "N", "Ti", "Ti", "Ti", "Ti", "N", "N", "N", "N", "Ti", "Ti", "Ti", "Ti", "Ti", "Ti", "Ti", "Ti", "Ti", "Ti", "Ti", "Ti", "N", "N", "N", "N", "Ti", "Ti", "Ti", "Ti", "Ti", "Ti", "Ti", "Ti", "Ti", "Ti", "Ti", "Ti", "N", "N", "N", "N", "Ti", "Ti", "Ti", "Ti", "N", "N", "N", "N", "Ti", "Ti", "Ti", "Ti", "Ti", "Ti", "Ti", "Ti", "Ti", "Ti", "Ti", "Ti", "N", "N", "N", "N", "Ti", "Ti", "Ti", "Ti", "N", "N", "N", "N", "Y", "Y", "Y", "Y", "Y", "Y", "Y", "Y", "Y", "Y", "Y", "Y", "Y", "Y", "Y", "Y", "Y", "Y", "Y", "Y", "Y", "Y", "Y", "Y", "Y", "Y", "Y", "Y", "Y", "Y", "Y", "Y", "Y", "Y", "Y", "Y", "Y", "Y", "Y", "Y", "Y", "Y", "Y", "Y"], "positions_angstrom": [[-1.248, 7.767, 5.558], [0.329, 13.324, 5.558], [-5.447, 13.324, 5.558], [4.528, 7.767, 5.558], [1.674, 8.171, 5.78], [-4.102, 8.171, 5.78], [-2.525, 13.728, 5.78], [0.097, 2.614, 5.78], [-0.106, 10.481, 5.756], [-5.883, 10.481, 5.756], [4.093, 4.924, 5.756], [-1.684, 4.924, 5.756], [-2.874, 6.56, 5.5], [-1.296, 12.117, 5.5], [1.325, 1.003, 5.5], [2.902, 6.56, 5.5], [2.843, 10.905, 5.914], [-2.934, 10.905, 5.914], [7.042, 5.348, 5.914], [1.266, 5.348, 5.914], [0.001, 8.736, 6.795], [-5.776, 8.736, 6.795], [4.2, 3.179, 6.795], [-1.577, 3.179, 6.795], [-2.814, 6.606, 7.736], [-1.236, 12.163, 7.736], [1.386, 1.049, 7.736], [2.963, 6.606, 7.736], [2.872, 10.907, 7.95], [-2.904, 10.907, 7.95], [7.071, 5.35, 7.95], [1.295, 5.35, 7.95], [0.072, 7.018, 7.94], [1.65, 12.575, 7.94], [-4.126, 12.575, 7.94], [5.849, 7.018, 7.94], [-1.65, 9.274, 7.915], [-0.073, 14.831, 7.915], [2.548, 3.717, 7.915], [4.126, 9.274, 7.915], [1.222, 9.689, 8.15], [-4.554, 9.689, 8.15], [5.421, 4.132, 8.15], [-0.356, 4.132, 8.15], [-1.577, 7.538, 9.091], [0.0, 13.095, 9.091], [2.622, 1.981, 9.091], [4.199, 7.538, 9.091], [3.057, 10.872, 9.995], [-2.77, 10.915, 10.02], [7.201, 5.341, 9.997], [1.44, 5.354, 10.035], [-1.427, 5.945, 10.411], [0.143, 11.46, 10.346], [-5.651, 11.466, 10.365], [4.346, 5.902, 10.403], [-3.277, 8.072, 10.132], [-1.721, 13.601, 10.153], [0.893, 2.506, 10.138], [2.493, 8.027, 10.154], [1.339, 9.737, 10.228], [-4.46, 9.758, 10.242], [5.504, 4.175, 10.257], [-0.266, 4.211, 10.268], [-0.399, 8.624, 10.423], [-6.199, 8.64, 10.365], [3.768, 3.034, 10.446], [-2.006, 3.087, 10.409], [-3.257, 6.475, 11.342], [-1.706, 12.003, 11.381], [0.896, 0.892, 11.34], [2.488, 6.437, 11.414], [1.506, 9.718, 12.258], [-4.407, 9.663, 12.3], [-2.783, 15.167, 12.31], [-0.177, 4.179, 12.325], [-1.245, 10.428, 12.561], [-7.157, 10.341, 12.458], [2.93, 4.822, 12.63], [-2.896, 4.877, 12.586], [0.698, 6.897, 12.435], [-5.071, 6.892, 12.132], [-3.511, 12.373, 12.424], [-0.879, 1.344, 12.322], [-0.247, 8.677, 12.591], [-6.096, 8.611, 12.533], [3.858, 3.014, 12.63], [-1.894, 3.1, 12.601], [-2.06, 7.68, 12.669], [-0.423, 13.104, 12.621], [2.094, 1.97, 12.65], [3.754, 7.542, 12.678], [0.608, 11.398, 12.677], [-5.305, 11.348, 12.784], [4.783, 5.806, 12.677], [-1.073, 5.9, 12.709], [1.914, 5.865, 15.404], [0.101, 2.766, 15.204], [5.478, 5.577, 15.085], [0.277, 9.095, 15.055], [-1.509, 6.104, 15.205], [3.709, 8.95, 15.409], [-1.405, 13.277, 15.374], [-2.995, 10.088, 15.193], [2.281, 12.439, 15.05], [-4.692, 13.796, 15.167], [-6.549, 10.697, 15.279], [1.822, 8.045, 18.192], [-0.033, 4.977, 18.152], [5.405, 7.576, 18.136], [0.231, 11.495, 17.986], [-1.668, 8.473, 18.089], [-3.629, 5.538, 18.127], [-1.362, 15.253, 18.113], [-3.297, 12.105, 18.11], [-5.222, 8.995, 18.037], [3.568, 4.558, 18.148], [-6.769, 12.684, 18.119], [1.902, 5.923, 20.995], [-0.009, 2.892, 20.995], [5.434, 5.418, 20.995], [0.28, 9.459, 20.995], [-1.631, 6.428, 20.995], [3.813, 8.954, 20.995], [-1.342, 12.996, 20.995], [-3.252, 9.964, 20.995], [2.191, 12.49, 20.995], [-4.874, 13.501, 20.995], [-6.785, 10.47, 20.995], [1.998, 8.112, 23.837], [0.088, 5.081, 23.837], [5.531, 7.607, 23.837], [0.376, 11.648, 23.837], [-1.534, 8.618, 23.837], [-3.445, 5.586, 23.837], [-1.246, 15.185, 23.837], [-3.156, 12.154, 23.837], [-5.067, 9.123, 23.837], [3.62, 4.576, 23.837], [-6.689, 12.659, 23.837]]}, "structure_relaxed_by_DFT": {"cell_angstrom": [[7.354, 5.557, 0.0], [-8.398, 11.114, 0.0], [0.0, 0.0, 29.337]], "elements": ["Ti", "Ti", "Ti", "Ti", "Ti", "Ti", "Ti", "Ti", "Ti", "Ti", "Ti", "Ti", "N", "N", "N", "N", "Ti", "Ti", "Ti", "Ti", "N", "N", "N", "N", "Ti", "Ti", "Ti", "Ti", "N", "N", "N", "N", "Ti", "Ti", "Ti", "Ti", "Ti", "Ti", "Ti", "Ti", "Ti", "Ti", "Ti", "Ti", "N", "N", "N", "N", "Ti", "Ti", "Ti", "Ti", "Ti", "Ti", "Ti", "Ti", "Ti", "Ti", "Ti", "Ti", "N", "N", "N", "N", "Ti", "Ti", "Ti", "Ti", "N", "N", "N", "N", "Ti", "Ti", "Ti", "Ti", "Ti", "Ti", "Ti", "Ti", "Ti", "Ti", "Ti", "Ti", "N", "N", "N", "N", "Ti", "Ti", "Ti", "Ti", "N", "N", "N", "N", "Y", "Y", "Y", "Y", "Y", "Y", "Y", "Y", "Y", "Y", "Y", "Y", "Y", "Y", "Y", "Y", "Y", "Y", "Y", "Y", "Y", "Y", "Y", "Y", "Y", "Y", "Y", "Y", "Y", "Y", "Y", "Y", "Y", "Y", "Y", "Y", "Y", "Y", "Y", "Y", "Y", "Y", "Y", "Y"], "positions_angstrom": [[-1.248, 7.767, 5.558], [0.329, 13.324, 5.558], [-5.447, 13.324, 5.558], [4.528, 7.767, 5.558], [1.674, 8.171, 5.78], [-4.102, 8.171, 5.78], [-2.525, 13.728, 5.78], [0.097, 2.614, 5.78], [-0.106, 10.481, 5.756], [-5.883, 10.481, 5.756], [4.093, 4.924, 5.756], [-1.684, 4.924, 5.756], [-2.874, 6.56, 5.5], [-1.296, 12.117, 5.5], [1.325, 1.003, 5.5], [2.902, 6.56, 5.5], [2.843, 10.905, 5.914], [-2.934, 10.905, 5.914], [7.042, 5.348, 5.914], [1.266, 5.348, 5.914], [0.001, 8.736, 6.795], [-5.776, 8.736, 6.795], [4.2, 3.179, 6.795], [-1.577, 3.179, 6.795], [-2.814, 6.606, 7.736], [-1.236, 12.163, 7.736], [1.386, 1.049, 7.736], [2.963, 6.606, 7.736], [2.872, 10.907, 7.95], [-2.904, 10.907, 7.95], [7.071, 5.35, 7.95], [1.295, 5.35, 7.95], [0.072, 7.018, 7.94], [1.65, 12.575, 7.94], [-4.126, 12.575, 7.94], [5.849, 7.018, 7.94], [-1.65, 9.274, 7.915], [-0.073, 14.831, 7.915], [2.548, 3.717, 7.915], [4.126, 9.274, 7.915], [1.222, 9.689, 8.15], [-4.554, 9.689, 8.15], [5.421, 4.132, 8.15], [-0.356, 4.132, 8.15], [-1.577, 7.538, 9.091], [0.0, 13.095, 9.091], [2.622, 1.981, 9.091], [4.199, 7.538, 9.091], [3.035, 10.898, 10.002], [-2.794, 10.932, 10.025], [7.166, 5.357, 9.991], [1.44, 5.361, 10.04], [-1.46, 5.915, 10.382], [0.11, 11.431, 10.302], [-5.689, 11.423, 10.302], [4.316, 5.87, 10.374], [-3.267, 8.07, 10.151], [-1.697, 13.598, 10.176], [0.89, 2.496, 10.131], [2.505, 8.011, 10.147], [1.338, 9.732, 10.206], [-4.47, 9.75, 10.236], [5.491, 4.156, 10.243], [-0.27, 4.207, 10.241], [-0.379, 8.589, 10.386], [-6.159, 8.574, 10.368], [3.782, 2.996, 10.438], [-1.978, 3.043, 10.392], [-3.239, 6.461, 11.353], [-1.697, 11.997, 11.392], [0.924, 0.872, 11.315], [2.512, 6.43, 11.426], [1.518, 9.675, 12.208], [-4.428, 9.637, 12.294], [-2.78, 15.131, 12.295], [-0.163, 4.17, 12.288], [-1.256, 10.385, 12.524], [-7.209, 10.276, 12.37], [2.932, 4.775, 12.613], [-2.87, 4.832, 12.568], [0.718, 6.87, 12.435], [-5.036, 6.857, 12.211], [-3.53, 12.31, 12.443], [-0.867, 1.325, 12.316], [-0.226, 8.644, 12.546], [-6.109, 8.564, 12.582], [3.852, 2.972, 12.626], [-1.861, 3.068, 12.638], [-2.041, 7.669, 12.646], [-0.426, 13.032, 12.678], [2.071, 1.942, 12.635], [3.772, 7.514, 12.672], [0.618, 11.334, 12.716], [-5.352, 11.305, 12.835], [4.789, 5.768, 12.664], [-1.074, 5.893, 12.701], [1.968, 5.874, 15.362], [0.048, 2.825, 15.058], [5.47, 5.548, 15.025], [0.352, 9.257, 14.918], [-1.495, 6.229, 15.184], [3.777, 8.976, 15.29], [-1.399, 13.166, 15.441], [-2.985, 9.979, 15.159], [2.244, 12.543, 15.088], [-4.686, 13.788, 15.093], [-6.482, 10.64, 15.076], [1.789, 8.04, 18.063], [-0.075, 4.91, 18.061], [5.352, 7.526, 18.022], [0.19, 11.5, 17.988], [-1.678, 8.5, 18.021], [-3.652, 5.543, 18.056], [-1.388, 15.187, 18.076], [-3.371, 12.066, 18.069], [-5.248, 8.996, 17.946], [3.528, 4.48, 18.096], [-6.847, 12.624, 17.986], [1.896, 5.923, 20.884], [-0.015, 2.892, 20.884], [5.428, 5.418, 20.884], [0.274, 9.46, 20.884], [-1.637, 6.428, 20.884], [3.806, 8.954, 20.884], [-1.348, 12.996, 20.884], [-3.258, 9.965, 20.884], [2.185, 12.49, 20.884], [-4.88, 13.501, 20.884], [-6.791, 10.47, 20.884], [1.992, 8.112, 23.726], [0.081, 5.081, 23.726], [5.524, 7.607, 23.726], [0.37, 11.649, 23.726], [-1.54, 8.618, 23.726], [-3.451, 5.587, 23.726], [-1.252, 15.185, 23.726], [-3.162, 12.154, 23.726], [-5.073, 9.123, 23.726], [3.614, 4.576, 23.726], [-6.695, 12.659, 23.726]]}, "run_times": ["search of a film's placings with PET-MAD (140 atoms): 94 s on 16 vCPUs (AMD EPYC).", "r²SCAN+rVV10 relaxation of a slab, 5 runs (44 to 140 atoms): 52 to 580 s each on 16 vCPUs (AMD EPYC, Intel Xeon)."]}